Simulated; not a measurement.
{"formula": "IrSiS", "space_group": "P2_1/c", "property": "point defect", "of": {"defect": "P on S's site"}, "method": {"name": "HSE06 supercell at one k-point, with the atoms held where r²SCAN left them after a search in PBEsol, and corrected for its size", "program": "VASP 6.6.1, with our DFT code for the band gap and the permittivities, and pydefect 0.10.1 for the correction"}, "notes": ["Charges from +1 to −1 were calculated, in a supercell of 72 atoms whose images lie 11.2 Å apart. There, at one mean-value k-point, away from Γ, VASP relaxed eight defect structures with PBEsol, and then, with r²SCAN, the best at each charge that the defect held. A relaxation stops, often at its first step in the second functional, once it is predicted to gain under 4 meV more in the first or 8 meV in the second, and that gain is counted. One that runs out of steps may have up to 50 meV left. The size correction (after Kumagai and Oba) uses a static permittivity of 15.9 to 17.2 by axis.", "This method has missed carriers that trap themselves on low-spin Co in its oxides, so it may miss one on Ir here, and a level near a band edge may in truth be deeper.", "Only the nearest neighbours are listed, so longer bonds may be left out.", "The remaining notes are on the crystal's structure and ground state.", "The gap in r²SCAN is typically 20 to 30% too narrow, by our tests."], "caution": "Some of these results are doubtful; see the notes after them.", "values": {"host_band_gap_eV": 1.81, "stable_charges": [0, -1], "transition_levels": [{"charges": "0/-1", "above_valence_band_eV": null, "below_conduction_band_eV": null}]}, "structure": {"cell": {"a": 5.861, "b": 5.896, "c": 5.954, "beta": 111.6}, "sites": [["Ir", "4e", 0.2283, 0.005, 0.2079], ["Si", "4e", 0.1606, 0.1304, 0.8164], ["S", "4e", 0.3392, 0.6126, 0.1355]], "relaxed_in": "r²SCAN", "starting_structure": "a guess, made by putting other elements into another crystal's structure, and relaxing or resizing it with learned potentials"}, "ground_state": {"method": "r²SCAN", "program": "our DFT code", "energy_above_hull_meV_per_atom": 0, "magnetic_order": "none"}, "notes_on_the_results": {"notes": ["VASP then ran HSE06 on two of the defect's structures and on the perfect cell, with the atoms held. Those are the states that were stable in r²SCAN or might become so, and the hybrid hasn't tested any other charge. The valence-band top is the perfect cell's highest level, moved by r²SCAN's step from its k-point to the true top, and the gap of 1.8 eV is HSE06's by our DFT code. These values leave out spin–orbit coupling, which narrows the ground state's gap by 0.08 eV.", "A carrier is widely spread in the hybrid. In so small a cell its exchange with itself and the size correction then make its level too deep, so that isn't settled. In our tests such acceptors came out 0.15 to 0.35 eV deeper than measured.", "As the Fermi level rises through the gap, the defect's charge goes from 0 to −1. (0/−1) isn't settled, and came out 0.38 eV above the valence-band top and 1.44 eV below the conduction-band bottom. No positive state was found to be stable in the gap.", "Counting from the valence-band top, the study from r²SCAN's energies, in the same gap, has (0/−1) at 0.21 eV.", "At a charge of −1, it has 1 Si at 2.27 Å and 3 Ir at 2.43 to 2.46 Å, where S had 1 Si at 2.27 Å and 3 Ir at 2.44 to 2.48 Å. At a charge of 0, with one unpaired electron, it has 1 Si at 2.27 Å and 3 Ir at 2.41 to 2.48 Å, where S had 1 Si at 2.27 Å and 3 Ir at 2.44 to 2.48 Å.", "At a charge of 0 a carrier has a wide orbital, which in so small a cell gains up to 0.11 eV too much by exchange with itself, so it may be bound that much less."], "on_the_method": {"known_error": "Only two deep acceptors' levels were checked, which were 0.06 and 0.13 eV deeper than measured."}}, "run_times": {"this_property": ["Our DFT code, r²SCAN single point (12 atoms, 48 k-points): 5 s on 4 vCPUs (AMD EPYC).", "Our DFT code, HSE06 single point with band energies (12 atoms, 80 k-points, bands at 7 k-points): 2.7 min on 16 vCPUs (Intel Xeon).", "Our DFT code, r²SCAN single point with band energies (12 atoms, 96 k-points, bands at 4 k-points): 16 s on 4 vCPUs (Intel Xeon).", "Our DFT code, r²SCAN DFPT Γ-point phonons, permittivity and Born charges with their ground state (12 atoms, 128 k-points, further k-points of its own for the field's response): 1.7 min on 16 vCPUs (AMD EPYC).", "pydefect, finite-size charge corrections, 8 runs: 2 to 3 s each on 4 vCPUs, summing to 19 s.", "Its runs, timed or not, include those on the perfect crystal, and the semilocal search for the defect's structures."]}}